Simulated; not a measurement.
{"formula": "Mg3Ga2Br8", "space_group": "C2/m", "property": "relaxed structure and formation energy", "method": {"name": "r²SCAN+rVV10", "program": "dft"}, "notes": ["A learned potential took the relaxation's first steps, and DFT finished it. No distortion of lower symmetry was looked for, except any that an order of spins or orbitals brings, so the crystal may be unstable against one.", "The hull is built from a list of measured and predicted phases of these elements, in the same method. Most of those were relaxed by a learned potential and then loosely by DFT, which in a few left the potential's cell as it was.", "A label such as Mg1 counts that element's sites, in the structure's order.", "The formation energy is relative to hcp Mg, α-Ga and solid Br₂.", "Our list of phases has no other structure of this formula, so none was compared.", "The gap of a halide in r²SCAN+rVV10 is typically 25 to 35% too narrow, by our tests."], "structure": {"cell": {"a": 15.165, "b": 7.779, "c": 6.785, "beta": 107.68}, "sites": [["Mg", "2a", 0, 0, 0], ["Mg", "4h", 0, 0.2574, 0.5], ["Ga", "4i", 0.2737, 0, 0.8433], ["Br", "4i", 0.1023, 0, 0.4004], ["Br", "4i", 0.3894, 0, 0.5594], ["Br", "8j", 0.1024, 0.2389, 0.8969]], "relaxed_in": "r²SCAN+rVV10", "before_relaxation": {"source": "a calculated one from the Alexandria database", "space_group": "C2/m", "cell": {"a": 15.366, "b": 7.954, "c": 6.903, "beta": 107.6}, "sites": [["Mg", "2a", 0, 0, 0], ["Mg", "4h", 0, 0.2574, 0.5], ["Ga", "4i", 0.273, 0, 0.8435], ["Br", "4i", 0.1008, 0, 0.3999], ["Br", "4i", 0.3919, 0, 0.5613], ["Br", "8j", 0.103, 0.2343, 0.8941]]}}, "values": {"formation_energy_eV_per_atom": -1.293, "energy_above_hull_meV_per_atom": 84, "cohesive_energy_eV_per_atom": 3.09, "band_gap_eV": 3.53, "gap_is_direct": false, "least_direct_gap_eV": 3.58, "density_g_per_cm3": 3.71, "volume_Å3_per_atom": 29.33, "magnetic_order": "none", "dimensions_of_bonding": 3, "is_polar": false, "nearest_neighbours_Å": {"Mg–Br": 2.64, "Ga–Br": 2.96}, "neighbours": {"Mg1": "6 Br (4 at 2.65 and 2 at 2.69 Å) [MgBr₆ octahedron, angles 86 to 94°]", "Mg2": "6 Br (2 at 2.64, 2 at 2.67 and 2 at 2.74 Å) [MgBr₆ octahedron, angles 85 to 95°]", "Ga": "6 Br at 2.96 to 3.32 Å", "Br1": "3 Mg (1 at 2.69 and 2 at 2.74 Å) and 1 Ga at 3.32 Å", "Br2": "2 Mg at 2.64 Å (91° apart) and 1 Ga at 2.97 Å", "Br3": "2 Mg at 2.65 and 2.67 Å (96° apart) and 2 Ga at 2.96 and 3.30 Å"}, "shortest_distances_of_other_pairs_Å": {"Mg–Mg": 3.77}, "lowest_mixture_of_other_formulas": [{"formula": "MgBr2", "space_group": "P-3m1", "share_of_atoms": 0.692, "formation_energy_eV_per_atom": -1.71, "structure_is_from": "the Materials Project"}, {"formula": "GaBr2", "space_group": "C2/m", "share_of_atoms": 0.231, "formation_energy_eV_per_atom": -0.838, "structure_is_from": "Alexandria"}, {"formula": "Ga", "share_of_atoms": 0.077}], "energy_above_that_mixture_meV_per_atom": 84}, "notes_on_the_results": {"notes": ["Through its 6 Br, Mg1 shares edges with 4 Mg and 2 Ga, and corners with 6 Ga. Through its 6 Br, Mg2 shares edges with 4 Mg and 2 Ga, and corners with 4 Ga. Through its 6 Br, Ga shares edges with 3 Mg and 2 Ga, and corners with 7 Mg.", "No moments survive from a start with parallel spins.", "The band gap is indirect, from a point near k = (1, 0.26, 0) to the zone-boundary point k = (1, 0, 0). At their nearest, the two edges' k-points lie 0.21 Å⁻¹ apart. The least direct gap lies at the zone-boundary point k = (1, 0, 0). Here k is in the reciprocal axes of the conventional cell."], "on_the_method": {"known_error": "On compounds with a large volume per atom in our tests, it missed measured formation enthalpies by 0.06 eV per atom and volumes by 1.7% on average. Its competing phases and elements may have used any of our builds. Put on one zero, their energies agreed within 0.13 meV per atom in nine of ten, but about one magnetic run in fifty ended in another state."}}, "run_times": {"relaxation_and_ground_state": ["The learned potential PET-MAD, first guess at the structure, which DFT may not use (13 atoms): 14 s on 4 vCPUs (Intel Xeon).", "r²SCAN+rVV10 single point (13 atoms, 30 k-points, spin-polarised): 21 s on 4 vCPUs (Intel Xeon).", "r²SCAN+rVV10 relaxation, 2 runs (13 atoms): 10 s (120 k-points, 2 steps) and 13 s (30 k-points, 8 steps) on 16 vCPUs (Intel Xeon).", "r²SCAN+rVV10 single point with band energies, 2 runs (13 atoms, 30 k-points): 5 s (bands at 33 k-points) and 13 s (bands at 79 k-points) on 16 vCPUs (Intel Xeon).", "r²SCAN+rVV10 single point with band energies (13 atoms, 30 k-points, bands at 15 k-points): 12 s on 4 vCPUs (Intel Xeon).", "Together these used 14 vCPU-minutes."]}}